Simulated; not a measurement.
{"formula": "Ca4CuZn", "space_group": "P4/mmm", "property": "orbital make-up of the electronic states", "method": {"name": "r²SCAN, with Löwdin's projections of the states", "program": "our DFT code", "known_error": "In our tests on 61 crystals, our DFT code and VASP agreed within 0.05 eV on a centre and 1 point on a share nine times in ten, but another choice of orbitals often changes a share by 10 to 60% of itself, and typically moves a centre by 0.1 eV, or by 0.3 for an early metal's d and 0.7 for a metal's p."}, "notes": ["Our DFT code projects the states on free atoms' orbitals, made orthogonal by Löwdin's method, and our own script averages over energy, so counts and shares are approximate.", "A shell's centre is the mean energy of the middle 80% of its filled states, over all its element's atoms, and its marks are the means around their 10% and 90% points. Its count includes its share of the bonds, so a formally empty shell has one too.", "In our tests against measurement (in arXiv:1505.05245 and arXiv:2007.11150), r²SCAN put the d states of Zn and Cd 1.6 to 3.2 eV too high.", "Energies are from the Fermi level, and states are counted down to −12 eV, or −17 for Zn 3d. A shell may have gaps between its marks, so its centre is a mean and needn't be a level. Weight in a distant band can pull a mark far out, and the centre too.", "Densities of states are of both spins, and are converged to about 5%, except beside narrow peaks and in dips. Those at the Fermi level are averaged over about 0.1 eV, so beside a steep edge they take in its tail.", "The rest of the states lies in shells that aren't named, such as most elements' outer s, or in no orbital, as between the atoms. Most metals' empty p shells aren't projected on, so their neighbours' counts and shares take in part of that weight.", "The empty d shell of Ca is projected on for the shares, and not for the counts.", "The d shell of Ca is wide enough to take in part of the neighbours' states, so its weight at the Fermi level can be too high."], "caution": "The crystal's structure or ground state is in some doubt; see the notes after the results.", "values": {"filled_shells": {"Cu 3d": {"electrons_per_atom": 9.9, "centre_eV": -2.79, "lower_mark_eV": -3.0, "upper_mark_eV": -2.5}, "Zn 3d": {"electrons_per_atom": 10.0, "centre_eV": -7.16, "lower_mark_eV": -7.2, "upper_mark_eV": -7.1}}, "states_at_the_fermi_level_per_eV_per_atom": 0.74, "mean_states_per_eV_per_atom_in_ranges_from_the_fermi_level": {"−1.5 to 0 eV": 0.58, "−0.3 to 0 eV": 0.83, "0 to 0.3 eV": 0.85, "0 to 1.5 eV": 0.78}, "shares_at_the_fermi_level_percent": {"Ca 3d": 61, "Cu 3d": 1, "the rest": 37}, "states_at_the_fermi_level_per_eV_per_atom_of_its_element": {"Ca 3d": 0.68, "Cu 3d": 0.058, "Zn 3d": 0.007}}, "structure": {"cell": {"a": 3.653, "c": 13.214}, "sites": [["Ca", "2g", 0, 0, 0.3646], ["Ca", "2h", 0.5, 0.5, 0.1283], ["Cu", "1a", 0, 0, 0], ["Zn", "1d", 0.5, 0.5, 0.5]], "relaxed_in": "r²SCAN", "starting_structure": "a calculated one from the Alexandria database"}, "ground_state": {"method": "r²SCAN", "program": "our DFT code", "energy_above_hull_meV_per_atom": 40, "magnetic_order": "ferromagnetic", "kind_of_order_is_decided_in_this_method": false}, "notes_on_the_results": {"notes": ["Within 1.5 eV of the Fermi level the density of states, per eV and atom and averaged over about 0.1 eV, is highest (1.26) at +1.40 eV. Within 1.5 eV of the Fermi level it is lowest (0.38) at −1.05 eV.", "The remaining notes are on the crystal's structure and ground state.", "The magnetic order is undecided, since no order with opposed spins was tried. DFT often gives a metal weak moments that the real one lacks, so this one's may not be real."]}, "run_times": {"this_property": ["Our DFT code, r²SCAN single point with density of states, 2 runs (6 atoms, 300 k-points, 1,620-point k-mesh for the density of states, spin-polarised): 25 to 28 s each on 16 vCPUs.", "Of these, the runs added for the analysis of the shells (methods run: r²SCAN) used 7.5 vCPU-minutes.", "Of these, the runs added for the analysis of the Fermi level (methods run: r²SCAN) used 6.7 vCPU-minutes.", "A calculation may also rest on runs that weren't added for it."]}}